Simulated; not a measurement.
{"formula": "CuIn2PS2", "space_group": "I-4m2", "property": "point defect", "of": {"defect": "F on S's site"}, "method": {"name": "r²SCAN supercell at one k-point, searched from several starting structures in PBEsol, corrected for its size, and set against HSE06's band edges", "program": "VASP 6.6.1, with our DFT code for the band edges and the permittivity, and pydefect 0.10.1 for the correction", "known_error": "Twenty donors' levels were 0.15 eV from measured ones on average, but the seven deeper than 0.1 eV were 0.4 off and the worst 1.4; formation energies were 0.5 eV off for Schottky and Frenkel pairs, nearly all in halides, and a like calculation of neutral oxygen vacancies was 0.8 eV off."}, "notes": ["F₂ is taken as no richer than at 1000 K and 1 bar, and all else is at 0 K.", "Only the nearest neighbours are listed, so longer bonds may be left out.", "The remaining notes are on the crystal's structure and ground state.", "r²SCAN puts Cu's and Ag's filled d levels too high, so such a compound's gap is typically 0.6 to 1.1 eV too narrow, and can close."], "caution": "Some of these results are doubtful; see the notes after them.", "structure": {"cell": {"a": 4.039, "c": 16.707}, "sites": [["Cu", "2a", 0, 0, 0], ["In", "4e", 0, 0, 0.3409], ["P", "2c", 0, 0.5, 0.25], ["S", "4f", 0, 0.5, 0.5699]], "relaxed_in": "r²SCAN", "starting_structure": "a calculated one, made by putting other elements into a structure from the Materials Project or the Crystallography Open Database and relaxing it with the learned potential PET-OMat"}, "values": {"host_band_gap_eV": 0.98, "stable_charges": [1, 0], "further_charges_may_be_stable": true, "transition_levels": [{"charges": "+1/0", "above_valence_band_eV": null, "below_conduction_band_eV": null}], "formation_energy_with_fermi_level_at_valence_band_top_eV": {"+1": 0.33, "0": null, "-1": 2.68}, "formation_energy_with_fermi_level_in_mid_gap_eV": 0.82, "growth_for_these_energies": {"favours_the_defect": "most", "chemical_potentials_from_elements_at_0_K_eV": {"F": -3.66, "S": -1.16}, "in_equilibrium_with": ["the phases into which the crystal would decompose, in its place", "elemental Cu", "solid CuInS₂ from the Materials Project", "solid InF₃ from the Materials Project", "solid InS from the Materials Project"]}}, "ground_state": {"method": "r²SCAN", "program": "our DFT code", "energy_above_hull_meV_per_atom": 16, "magnetic_order": "none"}, "notes_on_the_results": {"notes": ["Charges from +1 to −1 were calculated, in a supercell of 54 atoms whose images lie 12.0 Å apart. There, at one mean-value k-point, away from Γ, VASP relaxed eleven defect structures with PBEsol, and then, with r²SCAN, the best at each charge that the defect held. A relaxation stops, often at its first step in the second functional, once it is predicted to gain under 4 meV more in the first or 8 meV in the second, and that gain is counted. One that runs out of steps may have up to 50 meV left. The size correction (after Kumagai and Oba) uses a static permittivity of 11.1 to 11.8 by axis, from our DFT code's perturbation theory with r²SCAN. That functional gives this crystal a direct gap of only 0.22 eV, so the permittivity is a rough one, from a coarse k-mesh that avoids the points of high symmetry.", "Aligned by the mean electrostatic potential, HSE06's valence-band top lies 0.64 eV below r²SCAN's, and its conduction-band bottom 0.10 eV above r²SCAN's, whose gap is 0.24 eV with the supercell's settings. Unless it is said below, a deep level stays put while those edges move, so its depth changes by that edge's shift.", "The level (+1/0) isn't settled: at a charge of 0, not every starting structure settled in the search for a distortion that traps its electron. It isn't known whether the defect can turn negative.", "At a charge of +1, it has 2 In at 2.19 Å, where S had 2 Cu at 2.33 Å and 2 In at 2.51 Å (of which 2 Cu are now 3.38 to 3.51 Å away), and lies 0.8 Å off the site.", "At a charge of −1 it or the atoms near it can rearrange, but the best such structure that was found misses being stable by 0.41 eV where it comes nearest: it has 2 In at 2.07 to 2.52 Å and 1 Cu at 2.50 Å, where S had 2 Cu at 2.33 Å and 2 In at 2.51 Å (of which 1 Cu is now 3.33 Å away), and lies 1.0 Å off the site, and one In atom has moved 1.0 Å towards the defect's site.", "These energies put the crystal 16 meV per atom above its competing phases of other formulas, which is within the functional's error, so it is taken as level with them, which narrows the chemical potentials' range or fixes them.", "These further numbers aren't settled. By r²SCAN's own states, at +1, 0 and −1, (+1/0) lies 0.50 eV inside the conduction band. A carrier in a wide orbital is counted from its band edge there, and moves with it from r²SCAN to HSE06. The energy of so spread an electron depends on the cell. At its one k-point, the perfect crystal's lowest empty level lies 0.88 eV above the conduction-band bottom.", "These numbers aren't settled, and are only for information. With the Fermi level at the valence-band top, the formation energy came out at 1.30 eV or less at a charge of 0. A bound isn't a run's energy, but that of the next charge with a weakly bound carrier added."]}, "run_times": {"this_property": ["Our DFT code, r²SCAN single point (6 atoms, 64 k-points): 7 s on 4 vCPUs (AMD EPYC).", "Our DFT code, HSE06 single point with band energies, 2 runs (6 atoms, 147 k-points): 39 s (bands at 1 k-point) and 53 s (bands at 3 k-points) on 16 vCPUs (AMD EPYC).", "Our DFT code, HSE06 single point (6 atoms, 147 k-points): 48 s on 16 vCPUs (Intel Xeon).", "Our DFT code, r²SCAN single point with band energies (6 atoms, 147 k-points, bands at 4 k-points): 7 s on 4 vCPUs (AMD EPYC).", "Our DFT code, r²SCAN DFPT permittivity and Born charges with their ground state (6 atoms, 64 k-points): 2.6 min on 4 vCPUs (AMD EPYC).", "Our DFT code, r²SCAN DFPT Γ-point phonons with their ground state (6 atoms, 64 k-points): 11 min on 4 vCPUs (AMD EPYC).", "pydefect, finite-size charge corrections, 13 runs: 2 to 3 s each on 4 vCPUs, summing to 28 s.", "Its runs, timed or not, include those on the perfect crystal, and any on an element, but not those behind its hull of competing phases."]}}